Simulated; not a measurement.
{"what": "The least recoil energy that knocks F off a surface, as in sputtering and in the ion step of plasma atomic layer etching", "surface": "bare cubic TaN(100), then modified (N replaced by 3 F: 2 in the cell, or 2.6 per nm²)", "kick": "It's given to the F atom, along the outward normal.", "series": "Other records change the material, its ending, the modifier, its coverage, the kicked atoms or the angle.", "method": "Born–Oppenheimer molecular dynamics in plane-wave PAW DFT, with r²SCAN in VASP, a cutoff of 400 eV and no dipole correction. It has a shifted 2×2 mesh, Gaussian smearing of 0.2 eV, whose free energy it follows, and the PAW files F, N and Ta_pv.", "search": "The kicked atoms are given one common velocity, and the rest start still, at 0 K. Velocity Verlet moves them on VASP's forces, with no thermostat and a time step that keeps each move under about 0.1 Å. As bonds stretch, the electrons are solved again from spin-polarised starts, and a lower state is taken. A trial near the threshold then goes back to about where that state became the lower. The energy that it still gains is added to the outward motion of the kicked atoms and their ligands. A trial ends once the leading atom has turned back, or has come clear, with whatever it carries, by 2.5 Å more than the covalent radii's sum and at least 4 Å, or by 0.8 Å less once it's over the whole slab and pulled by under 0.2 eV/Å. One that does neither in 1.6 ps or 700 steps, or that nears the slab's next image, counts as not leaving. One that is clear counts as leaving if it has energy to spare. That is its kinetic energy along the normal, less the binding that remains and the numerical drift of the total energy, of which a hot molecule, or one with atoms that weren't kicked, is charged only its rise's share. The binding comes from the slab and the fragment calculated apart, each neutral and as it stands. Kicks are tried until one that takes it off and one that doesn't lie within 6%. That assumes that a stronger kick never does less, which can fail where the atom runs into others or can take them with it. Where that seemed likely, a weaker kick was tried too.", "limits": "This is one site and one direction, and counts only the first flight. What leaves is taken to be neutral, and the electrons stay in their lowest state that was found. Their total spin is free to change, which a real flight may be too quick for, and would then cost more. There are no vibrations, which would spread the threshold, and no spin–orbit coupling, which would lower it for a heavy open-shell atom. It isn't the ion energy at which sputtering begins, since an ion passes on only part of its energy, and that has to be turned outwards.", "check_against_measurements": "Three thresholds in r²SCAN were checked against electron-beam damage. A threshold's largest part is the energy to free an atom, which was checked by 24 elements' cohesive energies, without zero-point or spin–orbit terms. In r²SCAN those are a mean of 0.36 eV (6%) off, and the differences between elements 0.51 eV (25%), of which 94% have the right sign. The three thresholds meet the marks that were set beforehand, and those differences miss theirs, of 20%. Neither check has a surface of this sort, so it's unchecked.", "slab": "Ta₃₂F₆N₃₀, over 77 Å². The slab was cut from the bulk crystal, with 4 atomic layers. The lowest 2 are held at the bulk's places. The modified layer is the lowest, in r²SCAN+rVV10 in our DFT code, of those that learned potentials proposed after 7,072 trial structures. A plasma leaves a layer that is less ordered, and often thicker. A search found a rearranged form of the unmodified surface that r²SCAN+rVV10 puts 0.93 eV a cell lower, which wasn't used. Its lattice is r²SCAN+rVV10's, from our DFT code. Its free atoms were relaxed in r²SCAN in VASP, to a largest force of 0.03 eV/Å.", "threshold_in_r²SCAN": {"eV": 6.28, "between_eV": [6.149, 6.487], "found": "where the spare energy vanishes, by interpolation", "the_F_leaves_just_above_it_as": "F", "ratio_to_the_frozen_removal_energy": 1.03}, "doubts": ["Some of these results are doubtful; see the notes after them."], "the_kicked_atoms": {"about": "In r²SCAN, before the kick. Bonds are judged by distance, up to 1.25 times the covalent radii's sum, but none is counted between a compound's cations, and only one for an H on a non-metal. Bader's charges scatter by about 0.1 e between like atoms.", "kicked_mass_Da": 19.0, "depth_of_the_F_under_the_highest_atom_Å": 0.0, "bonds_to_the_rest_Å": {"F–Ta": [1.91]}, "Bader_charges_e": {"the_kicked_F": -0.67, "mean_of_the_atoms_that_hold_it": {"Ta": 2.21}}, "the_slab's_moment_μB": 3.9}, "frozen_removal_energy": {"about": "The energy to take the kicked atoms far away with every atom frozen, theirs and the slab's, as single points on the r²SCAN structure. The slab and the free atoms are each neutral, and each the lowest that a few starting spins led to. The other methods start from r²SCAN's electronic states, and only rVV10 has long-range dispersion. Nothing relaxes, so it's more than a desorption energy.", "eV": {"r²SCAN": 6.09, "r²SCAN+rVV10": 6.15, "PBEsol": 6.32, "RPBE": 5.76}, "the_methods": "agree that it costs energy", "spread_eV": 0.56, "spread_%_of_r²SCAN's": 9.2, "moments_in_r²SCAN_μB": {"free F": 1, "the slab that is left": 3.13}, "note": "The slab that is left has 0.1 μB in PBEsol and 1.8 μB in RPBE."}, "trials_in_r²SCAN": [{"kick_eV": 6.149, "outcome": "F comes clear, but would fall back", "after_fs": 65, "steps_calculated": 33, "highest_rise_Å": 2.9, "kinetic_energy_along_the_normal_eV": 0.85, "binding_that_remains_eV": 1.01, "spare_eV": -0.13, "drift_of_the_total_energy_%_of_the_kick": -0.5}, {"kick_eV": 6.487, "outcome": "F leaves", "after_fs": 60, "steps_calculated": 33, "highest_rise_Å": 2.93, "kinetic_energy_along_the_normal_eV": 1.18, "binding_that_remains_eV": 1.01, "spare_eV": 0.2, "drift_of_the_total_energy_%_of_the_kick": -0.5}, {"kick_eV": 8.939, "outcome": "F leaves", "after_fs": 29, "steps_calculated": 25, "highest_rise_Å": 2.23, "kinetic_energy_along_the_normal_eV": 4.0, "binding_that_remains_eV": 1.27, "spare_eV": 2.68, "gained_by_changes_of_spin_state_eV": 0.03, "drift_of_the_total_energy_%_of_the_kick": 0.6}], "the_slowest_flight_that_left": {"about": "In r²SCAN, after the kick of 6.487 eV. The rise, the kinetic energy and the pull are along the normal, for the centre of mass of the kicked atoms with any ligands that hung on them, less any that have broken away. Their moment is that within the PAW spheres, which hold only part of it.", "columns": ["fs", "rise_Å", "kinetic_energy_eV", "the_cell's_potential_energy_eV", "pull_back_eV_per_Å", "moment_μB"], "rows": [[6.93, 0.53, 4.99, 1.51, 3.71, 0.0], [15.22, 1.06, 3.25, 3.22, 2.79, 0.01], [23.66, 1.51, 2.25, 4.18, 1.73, 0.14], [35.86, 2.04, 1.6, 4.8, 0.77, 0.33], [49.9, 2.57, 1.29, 5.08, 0.38, 0.44]], "hardest_pull_eV_per_Å": 3.71, "at_a_rise_of_Å": 0.53, "as_F_comes_clear": {"angle_from_the_normal_deg": 5, "kinetic_energy_of_its_sideways_motion_eV": 0.01, "kinetic_energy_of_the_slab_eV": 0.08, "largest_move_of_an_atom_of_the_slab_Å": 0.27}}, "least_energy_of_a_particle_that_could_give_the_kick": {"about": "By the kinematics of one elastic head-on collision, from the r²SCAN threshold. They hold only for one direct hit from behind the atom, as by an electron that has crossed a thin foil, and aren't thresholds for a plasma's ions.", "an_ion_eV": {"He": 10.9, "Ne": 6.29, "Ar": 7.19, "Kr": 10.4, "Xe": 14.2}, "an_electron_keV": 51.8}, "tests_of_the_method": {"The frozen removal energy in r²SCAN on a shifted 4×4 mesh": {"eV": 6.14, "difference_eV": 0.05, "difference_%": 0.8}}, "structure": {"about": "In Å, with atoms counted from 0.", "cell": [[8.774, 0.0, 0.0], [0.0, 8.774, 0.0], [0.0, 0.0, 22.6]], "symbols": ["Ta", "Ta", "Ta", "Ta", "Ta", "Ta", "Ta", "Ta", "N", "N", "N", "N", "N", "N", "N", "N", "Ta", "Ta", "Ta", "Ta", "Ta", "Ta", "Ta", "Ta", "N", "N", "N", "N", "N", "N", "N", "N", "Ta", "Ta", "Ta", "Ta", "N", "N", "N", "N", "Ta", "Ta", "Ta", "Ta", "N", "N", "N", "Ta", "Ta", "Ta", "Ta", "N", "N", "N", "N", "Ta", "Ta", "Ta", "Ta", "N", "N", "N", "F", "F", "F", "F", "F", "F"], "positions": [[2.194, 4.387, 2.0], [4.387, 6.581, 2.0], [2.194, 0.0, 2.0], [4.387, 2.194, 2.0], [6.581, 4.387, 2.0], [0.0, 6.581, 2.0], [6.581, 0.0, 2.0], [0.0, 2.194, 2.0], [4.387, 4.387, 2.0], [6.581, 6.581, 2.0], [4.387, 0.0, 2.0], [6.581, 2.194, 2.0], [0.0, 4.387, 2.0], [2.194, 6.581, 2.0], [0.0, 0.0, 2.0], [2.194, 2.194, 2.0], [4.387, 4.387, 4.194], [6.581, 6.581, 4.194], [4.387, 0.0, 4.194], [6.581, 2.194, 4.194], [0.0, 4.387, 4.194], [2.194, 6.581, 4.194], [0.0, 0.0, 4.194], [2.194, 2.194, 4.194], [6.581, 4.387, 4.194], [0.0, 6.581, 4.194], [6.581, 0.0, 4.194], [0.0, 2.194, 4.194], [2.194, 4.387, 4.194], [4.387, 6.581, 4.194], [2.194, 0.0, 4.194], [4.387, 2.194, 4.194], [6.5, 4.279, 6.597], [0.044, 6.565, 6.642], [2.141, 4.32, 6.357], [4.475, 6.681, 6.392], [-0.088, 4.401, 6.462], [2.261, 6.561, 6.437], [4.304, 4.51, 6.444], [6.665, 6.45, 6.435], [0.056, 4.393, 8.569], [2.184, 6.583, 8.563], [4.598, 4.391, 8.674], [6.615, 6.57, 8.546], [2.377, 4.378, 8.421], [4.394, 6.592, 8.583], [6.784, 4.377, 8.939], [6.411, -0.132, 6.354], [0.041, 2.227, 6.633], [2.15, -0.032, 6.696], [4.477, 2.324, 6.375], [-0.057, -0.004, 6.46], [2.262, 2.124, 6.453], [4.279, 0.115, 6.486], [6.649, 2.064, 6.436], [-0.063, -0.002, 8.577], [2.173, 2.189, 8.576], [4.162, 0.002, 8.734], [6.611, 2.187, 8.538], [1.979, 0.001, 9.02], [4.384, 2.19, 8.565], [6.389, -0.015, 8.423], [-1.004, 1.407, 10.043], [1.009, 5.813, 10.047], [7.771, 7.343, 10.046], [4.408, 0.062, 10.622], [4.384, 4.392, 10.575], [1.007, 2.941, 10.06]], "held_atoms": [0, 1, 2, 3, 4, 5, 6, 7, 8, 9, 10, 11, 12, 13, 14, 15, 16, 17, 18, 19, 20, 21, 22, 23, 24, 25, 26, 27, 28, 29, 30, 31], "kicked_atoms": [65], "direction_of_the_kick": [0, 0, 1], "moves_of_over_0.2_Å_by_the_end_of_the_trial_at_6.487_eV": {"N 53": [0.03, -0.01, 0.27], "F 65": [-0.14, -0.02, 2.93]}}, "notes_on_the_results": {"doubts": ["At 6.149 eV much binding remained where the trajectory stopped, 1.01 eV (16% of the kick). That usually means that the fragment still shares charge with the slab, which r²SCAN exaggerates. Any further loss to the slab is neglected.", "At 6.487 eV much binding remained where the trajectory stopped, 1.01 eV (16% of the kick). That usually means that the fragment still shares charge with the slab, which r²SCAN exaggerates. Any further loss to the slab is neglected.", "r²SCAN gives this metal's slab magnetic moments, which the real one probably lacks."]}, "run_times": ["r²SCAN relaxation in VASP (68 atoms): 1,099 s on 32 vCPUs (Intel Xeon).", "single point in VASP (r²SCAN), 7 runs (67 to 68 atoms): 305 to 2,149 s each on 32 vCPUs (AMD EPYC).", "single points of a free atom or molecule in VASP, in several spin states (r²SCAN) (1 atoms): 45 s on 16 vCPUs (AMD EPYC).", "a leg of a r²SCAN trajectory in VASP, 9 runs (68 atoms): 2,741 to 11,634 s each on 32 vCPUs (AMD EPYC, Intel Xeon).", "single points in VASP (r²SCAN, r²SCAN+rVV10, PBEsol, RPBE), 2 runs (67 to 68 atoms): 1,694 to 2,099 s each on 32 vCPUs (AMD EPYC).", "single points of a free atom or molecule in VASP, in several spin states (r²SCAN, r²SCAN+rVV10, PBEsol, RPBE) (1 atoms): 59 s on 16 vCPUs (AMD EPYC).", "r²SCAN single point in VASP, with Bader's charges by critic2 (68 atoms): 568 s on 32 vCPUs (Intel Xeon)."]}